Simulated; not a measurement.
{"material": "amorphous AlScO₃ on 4H-SiC", "family": "amorphous insulators on GaN and silicon carbide", "design": {"channel": "4H-SiC", "host": "Al", "guest": "Sc", "share": 0.5, "nitrogen": 0}, "what": "one cell of amorphous AlScO₃", "formula": "Al23Sc23O69", "method": "Quenched from the melt with the learned potential PET-MAD, which also gave the vibrations, and relaxed with its cell in r²SCAN (our DFT code). The gap with vibrations is from one snapshot, so its difference from the gap at rest is noisy. A gap is at Γ. It passes over one filled level for every 20 anions, and up to as many empty ones that are spread over fewer than ten atoms. Our DFT code is version 0.2.0, and VASP is version 6.6.1, in our patched build r10. PET-MAD gives forces in two ways, as the gradient of its energy and by a quicker direct prediction, which needn't agree with it. This cell was quenched with the gradient, and the glasses in the method's own check against measurements with the direct forces. The optical permittivity is from r²SCAN in VASP.", "check_against_measurements": {"summary": "Barriers for holes were compared with 18 photoemission values from three groups, mostly of simple oxides on GaN. A change of insulator within one group's values was 0.63 eV off, against 1.03 eV for predicting no change, but among the metal oxides alone it was hardly better than predicting no change. Barriers for electrons failed the same check (1.6 eV off, no better than no change), and oxynitrides, the interface's own dipole and the other properties are unchecked.", "properties": {"barrier for holes": {"bar": "missed, with an error in a change of 0.63 eV, where 0.5 was allowed and predicting no change gives 1.03", "least_change_taken_as_resolved": "0.65 eV"}}, "failed": {"barrier for electrons": "an error in a change of 1.63 eV, against a bar of 0.50 and 1.60 for predicting no change"}}, "known_limit": "Against 12 measured cases on GaN and SiC, ten of this method's conduction edges were within about 0.8 eV, as often high as low. MgO's was about 3 eV too low, and that of an oxide of Al and Ti 1.5 eV too high. So a change in the barrier for electrons between insulators was no better than predicting none.", "caveats": ["By our own rule, a cell is partly crystallised if its cations' strongest Bragg peak is over half a perfect crystal's. Glassy ones have 0.15 to 0.4 of it, and some lie between.", "The hybrid's gaps of these glasses can miss those of real films by about 2 eV either way. Silica's is 9.9 eV against a measured 8.9 (Afanas'ev and Stesmans, 2000), and MgO's barriers on GaN are 2.3 eV for holes and 0.1 for electrons, against a measured 1.2 and 2.8 (Supardan and colleagues, 2019)."], "quench_ps": 14.7, "partly_crystallised": false, "density_g_cm3": 3.397, "optical_permittivity_zz": 3.424, "gap_ev": {"r2scan": 4.402, "hse06": 5.593, "dielectric_dependent_pbe0": 6.766, "dielectric_dependent_pbe0_with_vibrations": 6.627}, "cations": {"Al": {"anions_around": 4.522, "median_bond_angstrom": 1.8}, "Sc": {"anions_around": 5.913, "median_bond_angstrom": 2.104}}, "largest_force_left_ev_angstrom": 0.031, "structure_from_learned_potential": {"lattice_angstrom": [[11.04, 0.0, 0.0], [0.0, 11.04, 0.0], [0.0, 0.0, 11.04]], "sites_fractional": [["Al", 0.7665, 0.8476, 0.3342], ["O", 0.3335, 0.2501, 0.6454], ["O", 0.7559, 0.263, 0.4049], ["O", 0.2706, 0.3988, 0.4624], ["O", 0.0559, 0.96, 0.4981], ["O", 0.4664, 0.751, 0.5712], ["Al", 0.194, 0.474, 0.1095], ["Al", 0.2624, 0.1994, 0.044], ["O", 0.552, 0.2308, 0.5178], ["Sc", 0.7764, 0.8972, 0.9992], ["O", 0.3109, 0.3595, 0.1105], ["O", 0.2494, 0.6227, 0.6007], ["Sc", 0.9835, 0.5768, 0.9578], ["Sc", 0.2957, 0.7958, 0.1835], ["Sc", 0.1588, 0.8771, 0.9551], ["O", 0.1373, 0.3997, 0.6836], ["O", 0.8087, 0.6517, 0.1882], ["Sc", 0.7901, 0.503, 0.7612], ["O", 0.6579, 0.1741, 0.1803], ["O", 0.1428, 0.1055, 0.6568], ["Al", 0.743, 0.2848, 0.0875], ["Al", 0.1976, 0.288, 0.5602], ["O", 0.9056, 0.9964, 0.0859], ["O", 0.7509, 0.0032, 0.3794], ["Al", 0.785, 0.613, 0.5099], ["Al", 0.3468, 0.5315, 0.5072], ["O", 0.044, 0.601, 0.1503], ["O", 0.1713, 0.193, 0.1877], ["O", 0.4597, 0.8798, 0.1789], ["O", 0.4155, 0.1445, 0.0228], ["O", 0.786, 0.336, 0.6953], ["O", 0.8261, 0.7544, 0.4562], ["O", 0.1258, 0.7081, 0.8843], ["O", 0.2454, 0.1594, 0.44], ["Sc", 0.7126, 0.1103, 0.526], ["Sc", 0.285, 0.6371, 0.9212], ["O", 0.6878, 0.5487, 0.395], ["O", 0.6517, 0.9379, 0.5753], ["O", 0.2599, 0.8931, 0.6454], ["Al", 0.0444, 0.538, 0.3009], ["Al", 0.4358, 0.486, 0.153], ["O", 0.0746, 0.6334, 0.4196], ["Sc", 0.0123, 0.2788, 0.2645], ["O", 0.0653, 0.9367, 0.8051], ["O", 0.2429, 0.9478, 0.2774], ["O", 0.6026, 0.7847, 0.3642], ["Sc", 0.8205, 0.0776, 0.2257], ["Al", 0.7857, 0.2163, 0.8046], ["O", 0.431, 0.1478, 0.2828], ["O", 0.387, 0.7188, 0.7941], ["Al", 0.5874, 0.7837, 0.165], ["Al", 0.1082, 0.9347, 0.6473], ["Sc", 0.5386, 0.143, 0.8743], ["Sc", 0.5518, 0.6546, 0.7066], ["O", 0.899, 0.5113, 0.5574], ["Al", 0.4954, 0.4323, 0.869], ["O", 0.6128, 0.5369, 0.8352], ["O", 0.396, 0.617, 0.3835], ["Sc", 0.2981, 0.3009, 0.3033], ["Al", 0.5358, 0.8691, 0.4919], ["Al", 0.6894, 0.9376, 0.7292], ["O", 0.1431, 0.4217, 0.2539], ["Al", 0.3319, 0.048, 0.3648], ["O", 0.706, 0.4219, 0.1614], ["O", 0.0349, 0.7722, 0.6306], ["O", 0.9536, 0.5938, 0.7754], ["O", 0.546, 0.6232, 0.193], ["O", 0.1677, 0.052, 0.0082], ["O", 0.7088, 0.8907, 0.1824], ["O", 0.8229, 0.4991, 0.9479], ["O", 0.8846, 0.1398, 0.5675], ["O", 0.9856, 0.1042, 0.318], ["O", 0.7168, 0.6315, 0.6475], ["O", 0.211, 0.2499, 0.8977], ["O", 0.6042, 0.9945, 0.9751], ["O", 0.8863, 0.2451, 0.146], ["Sc", 0.519, 0.056, 0.1392], ["O", 0.112, 0.83, 0.1246], ["Sc", 0.0845, 0.125, 0.8402], ["Sc", 0.0876, 0.0139, 0.181], ["Sc", 0.0676, 0.5752, 0.6185], ["O", 0.4646, 0.398, 0.2862], ["O", 0.6199, 0.7514, 0.0094], ["Sc", 0.5839, 0.2707, 0.3363], ["Sc", 0.0018, 0.7975, 0.4433], ["O", 0.0491, 0.2772, 0.474], ["O", 0.4717, 0.4831, 0.6004], ["O", 0.6877, 0.1004, 0.7426], ["O", 0.6995, 0.2476, 0.9396], ["O", 0.9115, 0.7546, 0.9916], ["O", 0.1389, 0.4749, 0.9571], ["O", 0.9317, 0.1906, 0.848], ["O", 0.344, 0.4761, 0.843], ["Al", 0.4758, 0.3225, 0.6263], ["Al", 0.0203, 0.1135, 0.4827], ["O", 0.9317, 0.8438, 0.2776], ["O", 0.4231, 0.9808, 0.4766], ["Sc", 0.8736, 0.3277, 0.5266], ["O", 0.3227, 0.8116, 0.9984], ["Al", 0.5486, 0.6269, 0.3548], ["O", 0.5965, 0.8185, 0.776], ["Al", 0.2093, 0.3903, 0.8277], ["Al", 0.9558, 0.7459, 0.1504], ["Sc", 0.3412, 0.0647, 0.636], ["Al", 0.7821, 0.5136, 0.2635], ["O", 0.4341, 0.0194, 0.7864], ["O", 0.817, 0.8942, 0.8128], ["O", 0.5194, 0.3035, 0.7817], ["O", 0.3066, 0.5926, 0.1157], ["Al", 0.3261, 0.7529, 0.6482], ["Sc", 0.6714, 0.5683, 0.0269], ["O", 0.5187, 0.4576, 0.0223], ["Sc", 0.4832, 0.8648, 0.9003], ["Sc", 0.9561, 0.7826, 0.7966], ["O", 0.916, 0.4461, 0.3178]]}, "structure_after_r2scan": {"lattice_angstrom": [[11.13, 0.275, -0.05], [0.275, 10.881, -0.252], [-0.05, -0.252, 11.146]], "sites_fractional": [["Al", 0.7712, 0.8195, 0.3196], ["O", 0.3369, 0.245, 0.6344], ["O", 0.7675, 0.2469, 0.4033], ["O", 0.2731, 0.3939, 0.4556], ["O", 0.0748, 0.9505, 0.4938], ["O", 0.4618, 0.7506, 0.5741], ["Al", 0.183, 0.4926, 0.1093], ["Al", 0.2642, 0.2083, 0.0382], ["O", 0.5674, 0.2239, 0.5176], ["Sc", 0.7657, 0.8863, 0.0053], ["O", 0.3042, 0.3707, 0.1069], ["O", 0.2463, 0.6209, 0.6036], ["Sc", 0.9795, 0.5796, 0.9557], ["Sc", 0.3136, 0.7989, 0.173], ["Sc", 0.1783, 0.8911, 0.9377], ["O", 0.1392, 0.4007, 0.6789], ["O", 0.7427, 0.6752, 0.2107], ["Sc", 0.7953, 0.5049, 0.7562], ["O", 0.6613, 0.1732, 0.1902], ["O", 0.1407, 0.1054, 0.6611], ["Al", 0.7431, 0.2758, 0.0961], ["Al", 0.2006, 0.2922, 0.5523], ["O", 0.9208, 0.9653, 0.111], ["O", 0.7802, 0.9784, 0.3881], ["Al", 0.7791, 0.6, 0.5064], ["Al", 0.3449, 0.5272, 0.5074], ["O", 0.0472, 0.6165, 0.1407], ["O", 0.1783, 0.2048, 0.1856], ["O", 0.4692, 0.8816, 0.17], ["O", 0.4178, 0.1484, 0.0316], ["O", 0.7818, 0.3302, 0.6997], ["O", 0.819, 0.7369, 0.4518], ["O", 0.1288, 0.7199, 0.882], ["O", 0.2227, 0.1482, 0.4458], ["Sc", 0.7305, 0.0942, 0.528], ["Sc", 0.285, 0.6365, 0.9193], ["O", 0.6717, 0.5383, 0.3957], ["O", 0.6514, 0.933, 0.5781], ["O", 0.254, 0.8901, 0.6731], ["Al", 0.0312, 0.5616, 0.2909], ["Al", 0.4293, 0.4883, 0.1458], ["O", 0.0674, 0.63, 0.4288], ["Sc", 0.0093, 0.2915, 0.2716], ["O", 0.0566, 0.9486, 0.8071], ["O", 0.2558, 0.9554, 0.2708], ["O", 0.5888, 0.7849, 0.3652], ["Sc", 0.8293, 0.0717, 0.2452], ["Al", 0.78, 0.2174, 0.8124], ["O", 0.4304, 0.1494, 0.2969], ["O", 0.3918, 0.7103, 0.7946], ["Al", 0.598, 0.7736, 0.1719], ["Al", 0.1025, 0.9351, 0.6497], ["Sc", 0.5371, 0.1431, 0.8837], ["Sc", 0.5506, 0.6472, 0.7014], ["O", 0.8956, 0.4997, 0.5599], ["Al", 0.4932, 0.4322, 0.8586], ["O", 0.6118, 0.5298, 0.8295], ["O", 0.3869, 0.6116, 0.3881], ["Sc", 0.3023, 0.3111, 0.2892], ["Al", 0.5324, 0.8663, 0.4994], ["Al", 0.6864, 0.9324, 0.7324], ["O", 0.1331, 0.4347, 0.2491], ["Al", 0.3335, 0.051, 0.3731], ["O", 0.7059, 0.4277, 0.1487], ["O", 0.0263, 0.7785, 0.634], ["O", 0.9558, 0.5974, 0.7741], ["O", 0.5195, 0.6265, 0.1921], ["O", 0.1709, 0.0665, 0.0011], ["O", 0.7021, 0.9032, 0.1862], ["O", 0.8225, 0.5066, 0.9416], ["O", 0.9045, 0.1285, 0.5638], ["O", 0.0017, 0.1054, 0.3169], ["O", 0.7136, 0.6253, 0.6438], ["O", 0.217, 0.2524, 0.89], ["O", 0.6061, 0.9938, 0.9765], ["O", 0.8864, 0.2352, 0.155], ["Sc", 0.5255, 0.0537, 0.1461], ["O", 0.1338, 0.8469, 0.109], ["Sc", 0.0805, 0.1369, 0.8387], ["Sc", 0.1089, 0.031, 0.1778], ["Sc", 0.0639, 0.5745, 0.6131], ["O", 0.4668, 0.395, 0.273], ["O", 0.6241, 0.7481, 0.0104], ["Sc", 0.5881, 0.2718, 0.3463], ["Sc", 0.9887, 0.7982, 0.451], ["O", 0.0468, 0.2869, 0.4728], ["O", 0.4692, 0.4738, 0.5995], ["O", 0.6934, 0.0966, 0.7465], ["O", 0.6952, 0.2445, 0.9484], ["O", 0.9098, 0.7537, 0.993], ["O", 0.1414, 0.4819, 0.9514], ["O", 0.9274, 0.2074, 0.8592], ["O", 0.3417, 0.4741, 0.8323], ["Al", 0.4789, 0.3114, 0.6242], ["Al", 0.0509, 0.1116, 0.4772], ["O", 0.9368, 0.8018, 0.2771], ["O", 0.4155, 0.9813, 0.4894], ["Sc", 0.8748, 0.3124, 0.538], ["O", 0.3338, 0.8122, 0.9916], ["Al", 0.5341, 0.6283, 0.3531], ["O", 0.5974, 0.8139, 0.7746], ["Al", 0.2104, 0.3924, 0.8221], ["Al", 0.9861, 0.7976, 0.1293], ["Sc", 0.3334, 0.0589, 0.65], ["Al", 0.7617, 0.5241, 0.2605], ["O", 0.4349, 0.0196, 0.7947], ["O", 0.8097, 0.8895, 0.8234], ["O", 0.5193, 0.2941, 0.7784], ["O", 0.2988, 0.6026, 0.1118], ["Al", 0.3249, 0.7481, 0.6546], ["Sc", 0.6629, 0.5599, 0.015], ["O", 0.5081, 0.461, 0.0118], ["Sc", 0.4891, 0.8607, 0.9037], ["Sc", 0.9602, 0.7888, 0.8021], ["O", 0.9057, 0.4715, 0.3]]}, "run_times": ["r²SCAN and HSE06 on the channel's crystal in our DFT code (8 atoms): 8 s on 16 vCPUs (Intel Xeon).", "melt and quench of the insulator on the channel with PET-MAD, 10 runs (285 atoms): 828 to 1,966 s each on 16 vCPUs (AMD EPYC, Intel Xeon).", "r²SCAN relaxation of the stack in our DFT code, 10 runs (381 atoms): 165 to 398 s each on 16 vCPUs (AMD EPYC).", "melt, quench and vibrations of the glass with PET-MAD, on its energy's gradient, 6 runs (115 atoms): 4,262 to 4,514 s each on 4 vCPUs (AMD EPYC).", "r²SCAN relaxation of the glass in our DFT code, 6 runs (115 atoms): 136 to 219 s each on 16 vCPUs (AMD EPYC, Intel Xeon).", "levels of the glass in our DFT code, once with HSE06 and twice with dielectric-dependent PBE0, 6 runs (115 atoms): 196 to 731 s each on 16 vCPUs (AMD EPYC, Intel Xeon)."]}